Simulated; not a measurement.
{"formula": "Li2LaNpO2Te2", "space_group": "P4mm", "property": "magnetic ordering temperature, exchange couplings and magnons", "method": {"name": "r²SCAN fit to collinear orders' energies, with a classical Monte Carlo", "program": "The DFT code and UppASD 6.0.2", "known_error": "Our tests had too few crystals with such spins to give its error."}, "notes": ["These values belong to the calculated collinear order, which may well not be the real one, and another order would have others.", "The couplings are from the energies of collinear orders, with the relaxed crystal held. 14 runs were made, in cells of up to 32 atoms. The k-meshes have 16 to 36 points.", "The Curie–Weiss temperature is much rougher than an ordering temperature, and can have the wrong sign where couplings compete.", "With the same couplings, quantum spins S would have mean-field and Curie–Weiss temperatures (S + 1)/S times as large as these classical ones.", "The remaining notes are on the crystal's structure and ground state.", "A partly filled 5f shell has several states in r²SCAN, and a calculation can end in one that is up to 0.1 eV per atom above the lowest, with another gap and another ranking of the magnetic orders.", "The ground state's moments on neptunium are the spins alone, without the orbital moments that spin–orbit coupling brings. The real moments on neptunium, and their order, may be quite different, or they may vanish.", "r²SCAN puts the filled 5f levels of neptunium too high and the empty ones too low, so the real gap may be much wider than r²SCAN's.", "With spin–orbit coupling a gap in r²SCAN is usually too narrow, so it needn't be nearer the real one than the gap without.", "r²SCAN can choose the wrong magnetic order, or give one to a crystal that really has none."], "caution": "Some of these results are doubtful; see the notes after them.", "structure": {"cell": {"a": 4.18, "c": 9.666}, "sites": [["Li", "2c", 0.5, 0, 0], ["La", "1a", 0, 0, 0.3845], ["Np", "1b", 0.5, 0.5, 0.6248], ["O", "2c", 0.5, 0, 0.508], ["Te", "1a", 0, 0, 0.8182], ["Te", "1b", 0.5, 0.5, 0.1854]], "relaxed_in": "r²SCAN", "starting_structure": "a calculated one from the Open Quantum Materials Database"}, "values": {"neel_temperature_K": null}, "ground_state": {"method": "r²SCAN", "program": "dft", "energy_above_hull_meV_per_atom": 29, "magnetic_order": "antiferromagnetic"}, "notes_on_the_results": {"notes": ["Because of the f moments of Np, none of the figures below is given as a value.", "They are fitted to E = −Σ J e·e over pairs of unit vectors, so a positive J favours parallel spins. There are 4 couplings, out to 9.7 Å, which take in those of longer bonds. Of the couplings, 1 is too small to tell from none, and taken as none. The fit misses the energies by 0.11 meV per spin, where those energies span 4.0 meV per spin. So large a misfit could hide weak couplings that matter, so the results are rough. The spins are Np 4.0 μB, by the orders' net moments. Spin–orbit coupling is left out, and the functional describes the f moments of Np badly, so what follows may be far from the truth. One of the orders lies 0.97 meV per spin below the calculated order.", "The chief couplings in meV, each with the first atom's number of such neighbours and how their spins lie: Np–Np −0.74 (4 at 4.18 Å, opposed), +0.29 (4 at 5.91 Å, parallel), −0.76 (4 at 8.36 Å, parallel).", "All of one atom's couplings add up to: Np +1.10 meV. In such a sum each counts as positive where it favours this order. In the model, parallel spins lie 2.9 meV per spin above this order, with the structure held.", "Cooled in UppASD, the model ends in a spiral or canted state, 1.2 meV per spin below this order. That gain is 68.3% of the cooled state's energy. In that state the Np–Np pairs at 4.18 Å that are opposed in this order have a mean cosine of −0.31, and the Np–Np pairs at 8.36 Å that are parallel in this order have a mean cosine of −0.81.", "In a classical Monte Carlo (UppASD) the cooled state orders at 5.5 K, against 13 K in mean field. That state isn't the collinear order that was calculated. In one direction its order has next to no stiffness, since its layers or chains are hardly coupled or since couplings cancel, and a lone layer or chain of such spins never quite orders. So the Monte Carlo's figure is only an estimate: the temperature at which the order spreads across the finite sample that was simulated, or across one of its layers. Whether and where the real crystal orders would depend on its anisotropy and on quantum fluctuations, which are left out. The Curie–Weiss temperature is −19 K for these classical spins."]}, "run_times": {"this_property": ["r²SCAN single point, 14 runs (spin-polarised): from 49 s (16 atoms, 32 k-points) to 7.2 min (32 atoms, 16 k-points) on 4 vCPUs (Intel Xeon), summing to 40 min.", "UppASD, classical Heisenberg Monte Carlo temperature scan with the model's ground state (2 spins and 12 couplings per cell, supercells of some thousands of spins): 69 s on 16 vCPUs (AMD EPYC).", "Together these used 3.0 vCPU-hours."]}}